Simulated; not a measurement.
{"property": "formation energy and charge levels of a defect in a 2D semiconductor or insulator", "host": "monolayer PdSe₂ (pentagonal)", "formula": "PdSe2", "defect": "Ga on a site of Se", "symbol": "Ga_Se", "series": ["Atoms on a site of Se, in monolayer PdSe₂, with what is put in changing", "Monolayers with Ga on the site of an anion, with the host changing"], "method": "Plane-wave PAW DFT in our DFT code, on a free-standing monolayer that repeats only in its plane, with no symmetry and no vibrations. r²SCAN+rVV10 made 64 rough relaxations in a cell of 48 sites at one k-point, from different sites, remade bonds, random moves and net spins, and from the lowest neutral shapes among 120 relaxations in a learned potential. The search had no starts from the learned potential PET-MAD. In 3,051 other cases its starts gave a neutral form over 0.1 eV (4% of a typical gap) below the other first starts' in 1.0%, and such a form of another defect in 2.4%. That test covered only neutral states. r²SCAN+rVV10 relaxed the lowest few at each charge in the main cell of 72 sites at Γ, and HSE06, which has no dispersion here, relaxed the lowest few of those, and each charge's shape at the next. r²SCAN+rVV10 also tried HSE06's lowest. rev-vdW-DF2 relaxed only r²SCAN+rVV10's lowest, or failing that HSE06's. Each of these three functionals has its own lattice, which is held. Forces were brought under 0.025 eV/Å. The charges from −2 to +2 were tried. The screened hybrid is a single point on HSE06's structure. It is r²SCAN with a share of exact exchange that follows the sheet's calculated screening, from 7% at short range to 100% at long range. Spin–orbit coupling is only in the values that name it, which are single points with any moment along the normal. Each listed charge's lowest state in the main cell was tested by our DFT code's search for lower electronic states. A charged cell is corrected to a lone defect by our own form of the dielectric-slab correction (after Komsa and others, Phys. Rev. X 4, 031044), with r²SCAN+rVV10's static polarisabilities and the far atoms' potentials.", "lab_check_and_known_error": "This kind missed its lab check for levels, sites and ionisation energies, and passed it for the type of doping. The levels were measured by tunnelling in Mo and W dichalcogenides on substrates, while these sheets are free, and are themselves uncertain by 0.1 to 0.35 eV. With spin–orbit shifts added, HSE06's one-electron levels missed 21 measured depths by 0.30 eV on average (14% of the gap, against a mark of 10%), mostly by being shallower, and ordered 87% of clearly different pairs rightly. Its charge transition levels missed 12 by 0.29 eV (15%), the screened hybrid's by 0.27 (14%), and both ordered only 55% rightly. HSE06 had the measured type of doping in 24 of 26 cases, and the site, shape or spin in 10 of 14, some of them measured on thicker crystals, and two hosts' ionisation energies missed by 3% on average. Before doubtful measurements were set aside those were 25 of 29, 10 of 15 and, for three hosts, 6%. No formation energy was checked against a measurement. In r²SCAN+rVV10, and mostly in Mo and W dichalcogenides, a cell about twice as large moved formation energies and levels by 0.02 eV on average (under 1% of the mean energy or gap), though a shallow carrier's can move by 0.2. In that functional VASP repeated 49 formation energies to 0.02 eV on average (0.7% of their mean size), and 99 levels to under 0.01 eV (0.3% of the gap). In 59 cases from across this kind, a search with three times the starts found an HSE06 state that was over 0.1 eV lower (4% of a typical gap) at 10 of 195 charges, by up to 0.85 eV, though at none in a Mo or W dichalcogenide.", "definitions": "A defect counts as named while its guests stay near their sites and no other atom leaves its own by most of a bond. Other defects of the same atoms, such as swaps, weren't searched in full. Charge transition levels are thermodynamic, between the lowest shapes and spins found at each charge, and include the weakly screened energy of charging a sheet in vacuum. Of the band gaps, only the screened hybrid's and G₀W₀'s have that energy too, so a level just beyond another method's edge (a negative depth) can be inside a free sheet's gap. The screened hybrid's depths can be a few tenths of an eV too large, as its gap is mostly wider than G₀W₀'s and lacks spin–orbit coupling. A substrate or a dielectric would narrow the gap, and make donors and acceptors shallower. A carrier spreads over the cell if its mean weight on the outer half of the atoms is over 60% of that on all. A charge that is only such a carrier isn't counted, and a method that doesn't hold a charge has no value for its levels. A defect that is positive at mid-gap acts as a donor, and one that is negative as an acceptor, while a neutral one may still be a deep trap. There two charges are given where a level lies within 0.1 eV, and a neutral defect's spread carrier counts as given up. The screening length is 2π times the in-plane polarisability. One-electron levels are Kohn–Sham eigenvalues above that method's valence band, aligned by the far atoms with no charge correction. They're among the ten bands on either side of the last filled one, less those that spread over the cell. Without spin or spin–orbit coupling each holds two electrons. HSE06's solid reservoirs have r²SCAN+rVV10's cells, which are scaled to its own minimum unless they hold layers, chains or molecules. In a limit that is rich in one of the host's elements, the monolayer sets the other's, and no further compound is considered. A method in which the monolayer is unstable against its elements has no such limits. Heights count from the bent sheet, and nearest atoms are in Å from the defect's middle, with z along the normal. Moments are Hirshfeld's. A small v is a vacancy.", "notes": ["HSE06 suits metals poorly, so its formation energies that rest on metallic Pd are less sure, though the levels don't rest on that. In HSE06, r²SCAN+rVV10 and rev-vdW-DF2 that metal has a cohesion of about 3.0, 4.4 and 4.0 eV an atom.", "Ga_Se(-1) bends or strains the whole cell, so its energy depends on the cell's size.", "At the charge +2, r²SCAN+rVV10 didn't hold a further hole at the defect.", "At the charge -2, r²SCAN+rVV10 didn't hold a further electron at the defect.", "In HSE06 the charge +1 is stable over less than 0.15 eV, which is within the method's error."], "host_values": {"lattice_constants_Å": {"HSE06": [5.681, 5.846], "r²SCAN+rVV10": [5.642, 5.846], "rev-vdW-DF2": [5.678, 5.882]}, "bonds_in_HSE06_Å": {"Se–Se": [2.37], "Pd–Se": [2.43, 2.44]}, "band_gap_eV": {"HSE06": 2.21, "screened hybrid": 2.8, "r²SCAN+rVV10": 1.61, "rev-vdW-DF2": 1.39, "r²SCAN+rVV10 with spin–orbit coupling": 1.6, "G₀W₀ from r²SCAN, on HSE06's structure": 2.54}, "valence_band_from_the_vacuum_eV": {"HSE06": -5.97, "screened hybrid": -6.3, "r²SCAN+rVV10": -5.61, "rev-vdW-DF2": -5.6, "r²SCAN+rVV10 with spin–orbit coupling": -5.61}, "static_screening_length_in_r²SCAN+rVV10_Å": 28.5, "formation_energy_eV_per_formula_unit": {"HSE06": -1.3, "r²SCAN+rVV10": -0.51, "rev-vdW-DF2": -0.38}}, "formation_energy_when_neutral_eV": {"from solid Ga (Cmce) and solid Se (P3_121)": {"HSE06": 0.97, "r²SCAN+rVV10": 0.94, "rev-vdW-DF2": 0.75}, "on the two limits": "They are lower bounds, since a guest's own compounds with the host's elements may form first, which can raise them by several eV.", "Se-rich, with Ga from solid Ga (Cmce)": {"HSE06": 0.97, "r²SCAN+rVV10": 0.94, "rev-vdW-DF2": 0.75}, "Pd-rich, with Ga from solid Ga (Cmce)": {"HSE06": 0.32, "r²SCAN+rVV10": 0.68, "rev-vdW-DF2": 0.56}}, "charge_with_the_Fermi_level_at_mid_gap": {"HSE06": "0 or -1", "screened hybrid": "0 or -1", "r²SCAN+rVV10": "0 or -1", "rev-vdW-DF2": "0 or -1"}, "charges_stable_within_the_gap": {"HSE06": [1, 0, -1], "screened hybrid": [1, 0, -1]}, "charge_transition_levels": [{"transition": "(+1/0)", "from_the_vacuum_eV": {"HSE06": -5.9, "screened hybrid": -5.94, "r²SCAN+rVV10": -5.77, "rev-vdW-DF2": -5.77, "r²SCAN+rVV10 with spin–orbit coupling": -5.77}, "above_the_valence_band_eV": {"HSE06": 0.08, "screened hybrid": 0.36, "r²SCAN+rVV10": -0.16, "rev-vdW-DF2": -0.17, "r²SCAN+rVV10 with spin–orbit coupling": -0.16}, "below_the_conduction_band_eV": {"HSE06": 2.14, "screened hybrid": 2.44, "r²SCAN+rVV10": 1.77, "rev-vdW-DF2": 1.56, "r²SCAN+rVV10 with spin–orbit coupling": 1.77}}, {"transition": "(0/-1)", "from_the_vacuum_eV": {"HSE06": -4.86, "screened hybrid": -4.89, "r²SCAN+rVV10": -4.77, "rev-vdW-DF2": -4.83, "r²SCAN+rVV10 with spin–orbit coupling": -4.77}, "above_the_valence_band_eV": {"HSE06": 1.12, "screened hybrid": 1.41, "r²SCAN+rVV10": 0.84, "rev-vdW-DF2": 0.77, "r²SCAN+rVV10 with spin–orbit coupling": 0.83}, "below_the_conduction_band_eV": {"HSE06": 1.09, "screened hybrid": 1.39, "r²SCAN+rVV10": 0.77, "rev-vdW-DF2": 0.62, "r²SCAN+rVV10 with spin–orbit coupling": 0.77}}], "agreement_of_the_methods": "HSE06, r²SCAN+rVV10 and rev-vdW-DF2 agree on the sign of the formation energy from the elements, and span 0.22 eV, or 23% of the largest. HSE06, screened hybrid, r²SCAN+rVV10 and rev-vdW-DF2 agree on its charge at mid-gap, though a level lies close to there. From the vacuum, the 4 functionals' (+1/0) levels span 0.17 eV, or 8% of HSE06's gap. From the vacuum, the 4 functionals' (0/-1) levels span 0.12 eV, or 5% of HSE06's gap.", "states": [{"charge": 1, "method": "HSE06", "net_spin_μB": 0, "structure": "One Ga lies 1.12 Å inwards and 0.33 Å sideways from a site of Se, with 1 Se at 2.29 Å and 2 Pd at 2.45 and 2.50 Å. The sheet bends by 0.4 Å across the cell.", "Bader_charges_e": ["Ga +0.77"], "one_electron_levels_in_the_gap_eV": {"HSE06": ["0.81: empty, 49% on Se, 42% on Pd, 9% on Ga", "2.05: empty, 56% on Se, 40% on Pd", "2.14: empty, 56% on Se, 39% on Pd, 5% on Ga"], "r²SCAN+rVV10 with spin–orbit coupling": ["0.36 (×2): empty", "1.49 (×2): empty", "1.55 (×2): empty"]}, "charge_correction_eV": 0.66, "nearest_atoms": ["Ga -0.11 0.13 -0.73", "Se -1.51 1.57 -1.81", "Pd -0.41 -2.30 -0.22", "Pd 2.28 0.43 -0.27", "Se -2.68 -1.67 -1.02", "Se 1.53 2.67 0.35", "Pd -3.36 0.62 -0.46", "Se 1.76 -3.04 0.63", "Pd -0.62 3.52 -0.55", "Se 3.02 -1.80 -0.94"]}, {"charge": 0, "method": "HSE06", "net_spin_μB": 1, "structure": "One Ga lies 0.98 Å inwards and 0.08 Å sideways from a site of Se, with 1 Se at 2.35 Å and 2 Pd at 2.42 Å. The sheet bends by 0.4 Å across the cell.", "largest_moments_μB": ["Pd 0.17", "Pd 0.16", "Se 0.14", "Se 0.14", "Ga 0.12"], "Bader_charges_e": ["Ga +0.79"], "one_electron_levels_in_the_gap_eV": {"HSE06": ["0.24: up, filled, 57% on Se, 34% on Pd, 10% on Ga", "0.94: down, empty, 49% on Se, 39% on Pd, 12% on Ga"], "r²SCAN+rVV10 with spin–orbit coupling": ["0.18: filled", "0.48: empty"]}, "nearest_atoms": ["Ga 0.00 0.00 -0.60", "Se -1.46 1.55 -1.60", "Pd 2.33 0.61 -0.37", "Pd -0.59 -2.34 -0.35", "Se 1.53 2.77 0.33", "Se -2.80 -1.61 -1.09", "Se 1.62 -2.94 0.48", "Se 2.95 -1.66 -1.00", "Pd -3.43 0.66 -0.42", "Pd -0.64 3.59 -0.50"]}, {"charge": -1, "method": "HSE06", "net_spin_μB": 0, "structure": "One Ga lies 0.93 Å inwards and 0.12 Å sideways from a site of Se, with 2 Pd at 2.38 Å and 1 Se at 2.41 Å. The sheet bends by 0.6 Å across the cell.", "Bader_charges_e": ["Ga +0.81"], "one_electron_levels_in_the_gap_eV": {"HSE06": ["0.01: filled, 68% on Se, 31% on Pd", "0.11: filled, 68% on Se, 30% on Pd", "0.51: filled, 55% on Se, 34% on Pd, 12% on Ga"], "r²SCAN+rVV10 with spin–orbit coupling": ["0.00 (×2): filled", "0.09 (×2): filled", "0.38 (×2): filled"]}, "charge_correction_eV": 0.65, "nearest_atoms": ["Ga 0.00 0.00 -0.71", "Pd -0.78 -2.25 -0.62", "Pd 2.25 0.80 -0.68", "Se -1.56 1.63 -1.55", "Se 1.39 2.87 0.14", "Se 2.83 -1.48 -1.23", "Se 1.43 -2.77 0.20", "Se -2.98 -1.45 -1.24", "Pd -3.58 0.79 -0.47"]}], "run_times": ["r²SCAN+rVV10 single point in our DFT code (48 atoms): 26 s on 4 vCPUs (AMD EPYC).", "r²SCAN+rVV10 rough relaxations of the search, up to eight in turn, in our DFT code, 16 runs (48 atoms): 132 to 1,639 s each on 4 vCPUs (AMD EPYC 9755).", "relaxations with a learned potential, and not DFT (48 atoms): 3 s on one shared H100.", "r²SCAN+rVV10 single point in our DFT code, 5 runs (72 atoms): 30 to 157 s each on 16 vCPUs (AMD EPYC, AMD EPYC 9755).", "r²SCAN+rVV10 relaxation in our DFT code, 5 runs (72 atoms): 98 to 384 s each on 16 vCPUs (AMD EPYC 9755).", "HSE06 single point in our DFT code (72 atoms): 16 s on one H200.", "HSE06 relaxation in our DFT code, 7 runs (72 atoms): 12 to 25 s each on one H100.", "HSE06 search for a lower electronic state in our DFT code, 3 runs (72 atoms): 27 to 38 s each on one H100.", "r²SCAN+rVV10 search for a lower electronic state in our DFT code, 3 runs (72 atoms): 310 to 342 s each on 16 vCPUs (AMD EPYC 9755).", "screened hybrid single point in our DFT code (72 atoms): 26 s on one H200.", "screened hybrid single point with a search for a lower electronic state in our DFT code, 3 runs (72 atoms): 36 to 92 s each on one H100.", "rev-vdW-DF2 single point in our DFT code (72 atoms): 23 s on 16 vCPUs (AMD EPYC).", "rev-vdW-DF2 relaxation with a search for a lower electronic state in our DFT code, 3 runs (72 atoms): 98 to 175 s each on 16 vCPUs (AMD EPYC 9755, Intel Xeon 6975P-C).", "r²SCAN+rVV10 spin–orbit single point in our DFT code (72 atoms): 11 s on one H200.", "r²SCAN+rVV10 spin–orbit single point with a search for a lower electronic state in our DFT code, 3 runs (72 atoms): 17 to 34 s each on one H100."]}